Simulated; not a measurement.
{"formula": "Cd2Sb2O7", "space_group": "Fd-3m", "property": "lattice thermal conductivity", "of": {"temperature_K": 300}, "method": {"name": "the phonons' Boltzmann equation with three-phonon, four-phonon and isotope scattering, and wave-like tunnelling between branches, on forces from r²SCAN", "program": "The DFT code, phono3py 4.13 and FourPhonon 1.3, with our own scripts for the force constants", "known_error": "In our test of r²SCAN near 300 K on 44 crystals that are bonded in three dimensions, it lay typically 13% above single crystals' measured values and 50% above polycrystals', and one in ten was off by a factor of 2."}, "notes": ["The crystal is taken as perfectly ordered, and any mixing of its elements on one kind of site, as in a solid solution, would usually lower the conductivity, and greatly if their masses differ widely.", "The conductivity is a mean over directions, for the perfect lattice as it is at 0 K, whether or not that survives to this temperature.", "The force constants were fitted to the forces in 32 randomly displaced supercells, with Born charges found by perturbation theory with r²SCAN.", "The strongest bonds set the cubic forces' share, which says little of a loosely held atom.", "The carriers' medians are weighted by the heat that each mode carries, and that of the free path needn't be the product of the other two. These medians follow whichever modes still carry the heat, so more scattering can raise them.", "Branches are counted from the lowest at each wavevector.", "The phonons' mesh has 343 wavevectors, and a listed mode's share of the heat is that of all its equivalent wavevectors together. The modes nearest Γ also stand for the longer waves that the mesh misses, so their shares, and those of the lowest frequencies, depend on the mesh.", "Tunnelling between branches is in the conductivity, and is left out of the shares of the heat and of the medians.", "Wavevectors q are in the reciprocal axes of the conventional cell.", "The values leave out spin–orbit coupling.", "The remaining notes are on the crystal's structure and ground state.", "The gap of an oxide of Zn, Cd, In or tetravalent Sn in r²SCAN is often half the real one."], "values": {"conductivity_W_per_m_K": 6.0, "isotopically_pure_conductivity_W_per_m_K": 6.0, "conductivity_in_100_nm_grains_W_per_m_K": 3.8, "frequency_below_which_heat_is_carried_in_100_nm_grains_cm-1": {"50%": 91, "90%": 312}, "percent_of_heat_by_the_lowest_three_branches_in_100_nm_grains": 47, "lattice_thermal_diffusivity_mm2_per_s": 2.3, "isochoric_heat_capacity_MJ_per_m3_K": 2.57, "heat_carriers": {"median_free_path_nm": 43, "median_speed_km_per_s": 3.0, "median_lifetime_ps": 16, "percent_of_heat_capacity_that_carries_half_the_heat": 0.47}, "frequency_below_which_heat_is_carried_cm-1": {"50%": 53, "90%": 216}, "percent_of_heat_by_frequency_cm-1": {"0 to 50": 32, "50 to 100": 38, "100 to 150": 14, "150 to 200": 6, "200 to 250": 1, "250 to 300": 2, "300 to 350": 3, "over 350": 5}, "percent_of_heat_by_branch": {"1": 24, "2": 21, "3": 21, "4": 0, "5": 0, "6": 2, "7 to 66": 31}, "modes_that_carry_the_most_heat": [{"branch": 3, "at": "q = (1/7, 1/7, 1/7)", "equivalent_wavevectors": 8, "frequency_cm-1": 51, "speed_km_per_s": 5.8, "lifetime_ps": 27, "percent_of_heat": 10.5}, {"branch": 1, "at": "q = (1/7, 1/7, 1/7)", "equivalent_wavevectors": 8, "frequency_cm-1": 28, "speed_km_per_s": 3.2, "lifetime_ps": 69, "percent_of_heat": 8.4}, {"branch": 2, "at": "q = (1/7, 1/7, 1/7)", "equivalent_wavevectors": 8, "frequency_cm-1": 28, "speed_km_per_s": 3.2, "lifetime_ps": 69, "percent_of_heat": 8.4}, {"branch": 3, "at": "q = (2/7, 0, 0)", "equivalent_wavevectors": 6, "frequency_cm-1": 57, "speed_km_per_s": 5.5, "lifetime_ps": 34, "percent_of_heat": 8.2}, {"branch": 1, "at": "q = (2/7, 2/7, 0)", "equivalent_wavevectors": 12, "frequency_cm-1": 43, "speed_km_per_s": 2.8, "lifetime_ps": 52, "percent_of_heat": 5.5}, {"branch": 2, "at": "q = (3/7, 1/7, 1/7)", "equivalent_wavevectors": 24, "frequency_cm-1": 51, "speed_km_per_s": 2.7, "lifetime_ps": 16, "percent_of_heat": 2.8}, {"branch": 2, "at": "q = (2/7, 0, 0)", "equivalent_wavevectors": 6, "frequency_cm-1": 33, "speed_km_per_s": 3.2, "lifetime_ps": 34, "percent_of_heat": 2.8}, {"branch": 1, "at": "q = (2/7, 0, 0)", "equivalent_wavevectors": 6, "frequency_cm-1": 33, "speed_km_per_s": 3.2, "lifetime_ps": 34, "percent_of_heat": 2.8}], "heat_capacity_weighted_anharmonic_linewidth_percent_of_frequency": 1.8, "cubic_forces_at_classical_thermal_displacements_percent_of_harmonic": 14, "four_phonon_percent_of_heat_carrying_phonons_scattering": 14, "tunnelling_percent_of_conductivity": 8}, "structure": {"origin_choice": 2, "cell": {"a": 10.299}, "sites": [["Cd", "16c", 0, 0, 0], ["Sb", "16d", 0.5, 0.5, 0.5], ["O", "8a", 0.125, 0.125, 0.125], ["O", "48f", 0.4271, 0.125, 0.125]], "relaxed_in": "r²SCAN", "starting_structure": "a calculated one from the Materials Project"}, "ground_state": {"method": "r²SCAN", "program": "dft", "energy_above_hull_meV_per_atom": 0, "magnetic_order": "none"}, "notes_on_the_results": {"notes": ["The conductivity would be 16% higher without four-phonon scattering, and unchanged in the relaxation-time approximation.", "Our own correction for the longest sound waves, which phono3py's mesh samples poorly, gives 17% of the conductivity.", "The grains' walls are taken to scatter every phonon. The conductivity in grains includes 0.51 W/(m K) of tunnelling, which was calculated again with the walls' scattering added to the modes' widths.", "Tunnelling isn't calculated again for the mean values without four-phonon scattering and with one isotope of each element, but is held at 0.51 W/(m K).", "By the fitted force constants, the lowest optical mode at Γ is 80 cm⁻¹, with 99% of its kinetic energy on Cd; and the lowest mode of the waves that double the cell, at L, is 70 cm⁻¹, moving the atoms mostly across the wavevector, with 90% of its kinetic energy on Cd. A mode can be low because its atoms are heavy, so these shares needn't show which atom is held most loosely.", "A separate calculation of its harmonic spectrum, by frozen waves, found no imaginary mode at its own wavevectors."]}, "run_times": {"this_property": ["Drawing of randomly displaced supercells: 2 s on 4 vCPUs (Intel Xeon).", "r²SCAN single point, 36 runs: from 14 s (66 atoms, 9 k-points) to 62 s (110 atoms, 12 k-points) on 16 vCPUs (AMD EPYC), summing to 20 min.", "r²SCAN DFPT permittivity and Born charges with their ground state (22 atoms, 5×5×5 k-mesh, further k-points of its own for the field's response): 51 s on 16 vCPUs (AMD EPYC).", "phono3py and FourPhonon, phonon Boltzmann transport with three-phonon scattering and randomly sampled four-phonon processes, after a fit of force constants to given forces (22 atoms, 343 three-phonon q-points): 88 s on 16 vCPUs (AMD EPYC).", "Together these used 5.8 vCPU-hours."]}}